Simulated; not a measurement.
{"formula": "LaNiPdGa", "space_group": "R3m", "property": "Bader charges", "method": {"name": "r²SCAN, with Bader's analysis of the density", "program": "our DFT code", "known_error": "In our tests on over 100 crystals, our DFT code's and VASP's mean charges of an element differed by 0.01 e in the median, and by about 0.3 e at most, in perchlorates, where our DFT code's match a calculation with all the electrons."}, "notes": ["A Bader charge is not an oxidation state: in a salt it's usually smaller, and in an alloy it also counts how the atoms share the space.", "Our own script averages the atoms' charges, and gives any maximum of the density on a bond between two like atoms of a non-metal or metalloid to those atoms.", "Electrons between the atoms, as in an electride, count as an atom's unless the density has a maximum there."], "structure": {"cell": {"a": 4.279, "c": 14.776}, "sites": [["La", "3a", 0, 0, 0], ["Ni", "3a", 0, 0, 0.2009], ["Pd", "3a", 0, 0, 0.796], ["Ga", "3a", 0, 0, 0.5107]], "relaxed_in": "r²SCAN", "starting_structure": "a calculated one from the Alexandria database"}, "values": {"mean_charges_e": {"La": 1.49, "Ni": -0.56, "Pd": -0.96, "Ga": 0.03}, "mean_basin_volumes_Å3": {"La": 22.6, "Ni": 16.9, "Pd": 21.6, "Ga": 17.0}}, "ground_state": {"method": "r²SCAN", "program": "our DFT code", "energy_above_hull_meV_per_atom": 51, "magnetic_order": "none"}, "run_times": {"this_property": ["Our DFT code, r²SCAN single point with Bader charges (4 atoms, 3,125 k-points): 44 s on 4 vCPUs (AMD EPYC)."]}}